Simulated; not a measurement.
{"formula": "NiGaSn", "space_group": "F-43m", "property": "phonon-limited electrical resistivity", "method": {"name": "Harmonic phonons and their coupling to the electrons by linear response in r²SCAN, without spin–orbit coupling, and then the Boltzmann equation, whose result our own script scales to the converged plasma energy", "program": "dft", "known_error": "In our tests it gave 0.35 to 1.6 times the measured resistivities of 37 compounds, and typically 0.85 times."}, "notes": ["The mesh of phonons stands for a supercell 13 Å wide. The electrons' smearing of 0.4 eV, with which the phonons were calculated, can hide a weak charge-density wave. For the sums over the Fermi surface, the phonons and their coupling were interpolated onto a much denser mesh.", "The wire is a square one along an edge of the cubic cell, whose walls scatter every electron diffusely. Wires in other directions may differ: in our two tests on cubic metals, they gave up to 7% more in NiAl, and about twice as much in ReO₃.", "In our tests on 20 superconductors, λ in r²SCAN was typically 1.5 times the value inferred from experiment.", "The remaining notes are on the crystal's structure and ground state.", "r²SCAN puts grey tin, the reference for Sn, about 0.1 eV per atom too far below white tin, the metal (against the real difference in Mehl et al., arXiv:2010.07168). So a metal's formation energy can be about 0.1 eV too high for each Sn atom, as our fit to measured intermetallics also finds, with a wide scatter. That changes its energy above the hull only where elemental Sn is a competing phase."], "caution": "Some of these results are doubtful; see the notes after them.", "values": {"resistivity_300K_microohm_cm": 7.1, "resistivity_rise_300K_percent_per_K": 0.36, "resistivity_77K_microohm_cm": 1.2, "resistivity_of_8nm_wire_along_best_of_three_axes_300K_microohm_cm": 17, "current_weighted_mean_free_path_300K_nm": 15, "drude_lifetime_300K_fs": 13, "electronic_thermal_conductivity_by_wiedemann_franz_300K_W_per_m_K": 100, "plasma_energy_eV": 7.4, "root_mean_square_fermi_speed_1e6_m_per_s": 1.07, "states_of_both_spins_at_fermi_level_per_eV_per_atom": 0.31, "electron_phonon_coupling_lambda": 0.34, "transport_electron_phonon_coupling": 0.34, "phonon_energy_below_which_half_of_the_transport_coupling_lies_meV": 17, "phonon_energy_below_which_half_of_the_resistivity_at_77K_lies_meV": 15}, "structure": {"cell": {"a": 5.909}, "sites": [["Ni", "4a", 0, 0, 0], ["Ga", "4c", 0.25, 0.25, 0.25], ["Sn", "4d", 0.75, 0.75, 0.75]], "relaxed_in": "r²SCAN", "starting_structure": "a calculated one from the Open Quantum Materials Database"}, "ground_state": {"method": "r²SCAN", "program": "dft", "energy_above_hull_meV_per_atom": 44, "magnetic_order": "none"}, "notes_on_the_results": {"notes": ["In μΩ cm, the resistivity is 1207 times the transport coupling, λ_tr, over the square of the plasma energy in eV, times 0.96 for how fully 300 K excites the phonons, and times 0.99 for the rest: the current favours the states that scatter least, and the bands change within kT of the Fermi level. The rise with temperature and the value at 77 K are by Ziman's formula, which at 77 K lay 10 to 80% above the full Boltzmann equation in our tests.", "The mean free path isn't scaled to the converged plasma energy, and its convergence with the mesh for the Fermi surface wasn't checked. With an eighth of the points on the mesh for the Fermi surface, the resistivity comes out 5% lower, and the wire's differs by 2%. That is usually mostly the coarser mesh's own error, and no error bar. The full mesh's density of states is within 3% of the converged one. The phonons' own mesh wasn't refined. The phonons were calculated directly at none of the wavevectors that would double the primitive cell, so an instability there could be missed."]}, "run_times": {"this_property": ["r²SCAN single point (3 atoms, 6×6×6 k-mesh): 4 s on 4 vCPUs (Intel Xeon).", "r²SCAN relaxation, 2 runs (3 atoms, 4 steps): 5 s (9×9×9 k-mesh) and 14 s (16×16×16 k-mesh) on 4 vCPUs (Intel Xeon).", "r²SCAN DFPT electron–phonon coupling with its ground state, Boltzmann resistivity and Eliashberg equations (3 atoms, 9×9×9 k-mesh, 3×3×3 q-mesh, 24×24×24 fine k- and q-mesh): 2.2 min on 16 vCPUs (AMD EPYC).", "Together these used 37 vCPU-minutes."]}}